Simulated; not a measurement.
{"formula": "TlGd(PO4)2", "space_group": "I-4m2", "property": "band gap", "method": {"name": "HSE06, without phonons or spin–orbit coupling, but for the values that name the coupling", "program": "dft", "known_error": "In our tests on 150 semiconductors to which it gave 1 to 4 eV, HSE06 missed the measured gap by 0.3 eV on average, and was up to about 1 eV too narrow in ionic ones."}, "notes": ["That is with the moments along c, and is only an estimate, since a magnet's band edges may be other states in the two methods.", "The remaining notes are on the crystal's structure and ground state.", "r²SCAN can choose the wrong magnetic order, or give one to a crystal that really has none."], "caution": "The crystal's structure or ground state is in some doubt; see the notes after the results.", "values": {"band_gap_eV": 3.43, "gap_type": "direct", "valence_top_at": "Γ", "conduction_bottom_at": "Γ", "least_direct_gap_eV": 3.43, "band_gap_with_spin_orbit_eV": 3.45}, "structure": {"cell": {"a": 6.972, "c": 6.039}, "sites": [["Tl", "2a", 0, 0, 0], ["Gd", "2c", 0, 0.5, 0.25], ["P", "2b", 0, 0, 0.5], ["P", "2d", 0, 0.5, 0.75], ["O", "8i", 0.1727, 0, 0.6607], ["O", "8i", 0.3274, 0, 0.0899]], "relaxed_in": "r²SCAN", "starting_structure": "a calculated one, made by putting other elements into a structure from the Materials Project or the Crystallography Open Database and relaxing it with the learned potential PET-OMat"}, "ground_state": {"method": "r²SCAN", "program": "dft", "energy_above_hull_meV_per_atom": 26, "band_gap_eV": 2.28, "band_gap_with_spin_orbit_eV": 2.3, "magnetic_order": "ferromagnetic", "kind_of_order_is_decided_in_this_method": false}, "notes_on_the_results": {"notes": ["Both edges belong to the majority spin.", "The gap with spin–orbit coupling is HSE06's, plus the 0.02 eV that the coupling adds to the gap in r²SCAN on this structure.", "The remaining notes are on the crystal's structure and ground state.", "The magnetic order is undecided, since the lowest states are too close to rank with confidence."]}, "run_times": {"this_property": ["HSE06 single point with band energies (12 atoms, 45 k-points, bands at 7 k-points, spin-polarised): 39 s on 16 vCPUs (Intel Xeon)."]}}